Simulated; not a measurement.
{"formula": "AgBiSnS3", "space_group": "P2_1/m", "property": "Seebeck coefficient against doping and temperature", "of": {"carriers": "holes"}, "method": {"name": "Boltzmann equation at a constant relaxation time, on HSE06's bands with spin–orbit coupling, as our own script fitted them to its levels and r²SCAN's", "program": "The DFT code and BoltzTraP2 26.3.1", "known_error": "In our tests on 16 doped crystals with gaps under 1 eV in r²SCAN, it missed 66 measured coefficients by 20 μV/K in the median, and nine in ten by under 70. Our checks add no k-points between the lines that a note describes, so a value can occasionally be off by several times what they show, above all where many bands cross near an edge, as in a supercell."}, "notes": ["Each mass is that of one parabolic band with as many holes and the same conductivity or Seebeck coefficient.", "The values without an axis are for grains of all orientations side by side. In so low a symmetry the axes are the conductivity's principal ones, which are found anew at each doping and temperature.", "While one sign of carrier conducts, the coefficient depends on how the relaxation time changes with energy, and not on its length. The second set of values has scattering in proportion to the density of states, which in doped crystals missed measurements by more, nearly always falling short, and sometimes had the wrong sign.", "Doping only moves the Fermi level in the static crystal's bands, which is crude at 10²¹ per cm³. Phonon drag and polarons are left out, and whether the crystal can be so doped or so heated isn't calculated.", "The remaining notes are on the crystal's structure and ground state.", "r²SCAN+rVV10 puts Cu's and Ag's filled d levels too high, so such a compound's gap is typically 0.6 to 1.1 eV too narrow, and can close.", "With spin–orbit coupling a gap in r²SCAN+rVV10 is usually too narrow, so it needn't be nearer the real one than the gap without."], "caution": "Some of these results are doubtful; see the notes after them.", "structure": {"cell": {"a": 8.825, "b": 3.921, "c": 8.514, "beta": 98.43}, "sites": [["Ag", "2e", 0.1026, 0.25, 0.0695], ["Bi", "2e", 0.6408, 0.25, 0.6802], ["Sn", "2e", 0.7696, 0.25, 0.2168], ["S", "2e", 0.336, 0.25, 0.581], ["S", "2e", 0.3904, 0.25, 0.1118], ["S", "2e", 0.9998, 0.25, 0.7562]], "relaxed_in": "r²SCAN+rVV10", "starting_structure": "a calculated one from the Alexandria database"}, "values": {"net_doping_per_cm3": [1e+18, 1e+19, 1e+20, 1e+21], "seebeck_coefficient_microvolt_per_K": {"300 K": [515, 319, 141, 49], "600 K": [618, 421, 232, 85], "900 K": [660, 482, 288, 120]}, "seebeck_coefficient_with_scattering_by_density_of_states_microvolt_per_K": {"300 K": [463, 268, 97, 9], "600 K": [552, 355, 165, 29], "900 K": [593, 410, 217, 57]}, "seebeck_coefficient_by_axis_microvolt_per_K": {"best conducting": {"300 K": [503, 307, 135, 58], "600 K": [619, 422, 236, 90], "900 K": [669, 486, 293, 122]}, "second": {"300 K": [533, 336, 150, 31], "600 K": [615, 417, 224, 68], "900 K": [647, 472, 277, 111]}, "third": {"300 K": [527, 330, 143, 51], "600 K": [620, 423, 232, 94], "900 K": [652, 488, 295, 135]}}, "conductivity_over_relaxation_time_1e18_per_ohm_m_s": {"300 K": [0.046, 0.46, 4.1, 29], "600 K": [0.037, 0.37, 3.5, 25], "900 K": [0.031, 0.3, 2.9, 23]}, "conductivity_over_relaxation_time_by_axis_1e18_per_ohm_m_s": {"best conducting": {"300 K": [0.08, 0.78, 6.5, 51], "600 K": [0.06, 0.6, 5.6, 45], "900 K": [0.051, 0.5, 4.8, 39]}, "second": {"300 K": [0.043, 0.43, 4.2, 25], "600 K": [0.036, 0.36, 3.5, 22], "900 K": [0.029, 0.29, 2.7, 19]}, "third": {"300 K": [0.017, 0.17, 1.6, 10], "600 K": [0.014, 0.14, 1.3, 9.6], "900 K": [0.012, 0.12, 1.1, 9.0]}}, "undoped_seebeck_coefficient_microvolt_per_K": {"600 K": -18, "900 K": -57}, "undoped_seebeck_coefficient_with_scattering_by_density_of_states_microvolt_per_K": {"600 K": 105, "900 K": 30}, "undoped_seebeck_coefficient_by_axis_microvolt_per_K": {"best conducting": {"600 K": 173, "900 K": 77}, "second": {"600 K": -289, "900 K": -222}, "third": {"600 K": 58, "900 K": -83}}, "undoped_conductivity_over_relaxation_time_1e18_per_ohm_m_s": {"600 K": 6.8e-05, "900 K": 0.0063}, "undoped_conductivity_over_relaxation_time_by_axis_1e18_per_ohm_m_s": {"best conducting": {"600 K": 9.5e-05, "900 K": 0.0091}, "second": {"600 K": 7.6e-05, "900 K": 0.0069}, "third": {"600 K": 3.1e-05, "900 K": 0.003}}, "undoped_carriers_of_each_sign_per_cm3": {"600 K": 910000000000000.0, "900 K": 1e+17}, "fermi_level_below_the_valence_band_top_eV": {"300 K": [-0.09, -0.03, 0.05, 0.22], "600 K": [-0.25, -0.13, 0.0, 0.2], "900 K": [-0.43, -0.25, -0.07, 0.17]}, "conductivity_mass_in_electron_masses": {"300 K": [0.61, 0.62, 0.69, 0.99], "600 K": [0.77, 0.77, 0.81, 1.1], "900 K": [0.94, 0.94, 0.97, 1.2]}, "seebeck_mass_in_electron_masses": {"300 K": [1.2, 1.2, 1.2, 1.7], "600 K": [1.3, 1.3, 1.4, 1.5], "900 K": [1.4, 1.4, 1.4, 1.5]}, "highest_power_factor_over_relaxation_time_1e10_W_per_m_K2_s": {"300 K": 8.6, "600 K": 23, "900 K": 35}, "doping_at_that_power_factor_per_cm3": {"300 K": 6e+20, "600 K": 4e+20, "900 K": 5e+20}, "seebeck_coefficient_at_that_power_factor_microvolt_per_K": {"300 K": 66, "600 K": 140, "900 K": 160}, "with_a_coefficient_of_at_least_100_microvolt_per_K": {"highest_power_factor_over_relaxation_time_1e10_W_per_m_K2_s": {"300 K": 8.2}, "doping_at_that_power_factor_per_cm3": {"300 K": 9e+19}, "seebeck_coefficient_at_that_power_factor_microvolt_per_K": {"300 K": 146}}, "gap_of_these_bands_eV": 1.23}, "ground_state": {"method": "r²SCAN+rVV10", "program": "dft", "energy_above_hull_meV_per_atom": 111, "magnetic_order": "none"}, "notes_on_the_results": {"notes": ["The bands are r²SCAN's, corrected by a fit to HSE06's own levels at 38 k-points. Near the edges the fit misses a point that is left out of it by about 6 meV, on average.", "The bands have a gap of 1.23 eV, against a gap of 0.95 eV in r²SCAN with spin–orbit coupling.", "Within 0.3 eV of their top, the valence bands have maxima at a point near k = (0.5, 0.07, 0) (2 valleys), at a point near k = (0, 0.19, 0.5) (2 valleys, 0.18 eV lower) and at a point near k = (0.5, 0.3, 0) (2 valleys, 0.27 eV lower). Here k is in the reciprocal axes of the conventional cell. Valleys with a barrier of under 15 meV between them count as one. Where two bands cross, the interpolation can make the crossing look like a valley.", "The sums count the calculated bands' states within 1.2 eV of the band edges, with BoltzTraP2's limit on the Fermi function's argument (fd._FD_XMAX) set to 60. For the second set, our script finds the mean squared velocity at each energy in bins of 0.005 meV, on up to eight randomly shifted k-meshes.", "BoltzTraP2 interpolated the bands from 1,309 k-points that symmetry leaves distinct, and misses further points near the edges by about 1 meV. The crystal's lattice planes lie up to 8.7 Å apart, so each k-point near a band edge was put on a line of 12 across the zone, at right angles to those planes. As a check, the sums were repeated with lines of half as many, and with a Fourier series that is smoother from one line to the next, each time with other random shifts. That changes the given tables of Seebeck coefficients and conductivities by 2% or less, with a coefficient's size taken as at least 86 μV/K and at most 500.", "The undoped crystal's own electrons and holes change the coefficient by 10 μV/K or more up to 10¹⁸ per cm³ at 900 K, and the second set's often at heavier doping and lower temperature too. Those values hang on the gap, and on giving electrons and holes the same relaxation time.", "The undoped values hang on the gap, and the coefficient above all on the assumption that electrons and holes have the same relaxation time. At 600 and 900 K the two sets disagree even in its sign, so the bands alone don't settle it. At 600 K they hold only for a perfect crystal, since a real one's defects can outnumber so few carriers. At 300 K so few carriers cross the gap that they aren't given.", "The highest power factor is sought among the dopings of 10¹⁷ to 10²¹ per cm³ that give the coefficient the carriers' own sign, and leave the Fermi level within 0.5 eV of the gap. At 300 K its coefficient is under 100 μV/K in size, so the carriers' own conduction of heat would leave a poor thermoelectric."]}, "run_times": {"this_property": ["r²SCAN single point, 2 runs (12 atoms): 10 s (36 k-points) and 26 s (150 k-points) on 4 vCPUs (AMD EPYC).", "r²SCAN single point with band energies (12 atoms, 36 k-points, bands at 93 k-points): 12 s on 16 vCPUs (AMD EPYC).", "r²SCAN single point with band energies, 3 runs (12 atoms, 36 k-points): from 12 s (bands at 15 k-points) to 20 s (bands at 31 k-points) on 4 vCPUs (AMD EPYC), summing to 48 s.", "r²SCAN+SOC single point with band energies, 10 runs (12 atoms, 36 k-points): from 21 s (bands at 12 k-points) to 63 s (bands at 78 k-points) on 16 vCPUs (Intel Xeon), summing to 7.2 min.", "Gaussian-process model of a hybrid's correction to the bands, 3 runs: 3 to 4 s each on 4 vCPUs (Intel Xeon), summing to 10 s.", "HSE06+SOC single point with band energies, 2 runs (12 atoms, 12 k-points, light settings): 3.1 min (bands at 12 k-points) and 4.1 min (bands at 18 k-points) on 16 vCPUs (Intel Xeon).", "r²SCAN+SOC single point with band energies, 8 runs (12 atoms, 36 k-points): from 32 s (bands at 99 k-points) to 93 s (bands at 98 k-points) on 16 vCPUs (Intel Xeon), summing to 8.1 min.", "BoltzTraP2, band interpolation and Boltzmann transport, 3 runs (12 atoms, 9 bands): from 14 s to 19 s (both of those: 1,309 irreducible k-points) on 4 vCPUs (Intel Xeon), summing to 50 s.", "BoltzTraP2, band interpolation and search for valleys (12 atoms, 9 bands, 529 irreducible k-points): 5 s on 4 vCPUs (Intel Xeon).", "Together these used 6.2 vCPU-hours."]}}